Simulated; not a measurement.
{"material": "amorphous SiO₂/largely crystalline HfO₂ with an oxide layer of 50% Yb and 50% Zr, at 3.6×10¹⁴ cations/cm²", "family": "thinner and thicker dipole layers between amorphous silica and largely crystalline hafnia", "design": {"dopant": "Zr", "codopant": "Yb", "share": 50, "cations": 4}, "added_cations_1e14_per_cm2": {"Yb": 1.81, "Zr": 1.81}, "method": "Learned potentials made this structure. NEP89 quenched the two films, and PET-MAD relaxed them, and then, with every mass set to 25 u, melted the middle of the stack at 5000 K, held it at 3200 K for 4.5 ps, cooled it to 1400 K in 9 ps and then to 100 K, and relaxed it. r²SCAN in VASP at 420 eV (PAW, Γ point, dipole correction) then relaxed it for up to 12 steps, towards 0.12 eV/Å. Atoms tagged 0 stayed where the potentials put them, and those tagged 2 moved as one body. A threshold shift is the vacuum step of a blank, which is the same stack with a layer of HfO₂, less this stack's. The learned potential is poor for open 4f shells, so it melted Lu in place of Yb, and only the DFT relaxation tells the two apart. There Yb is trivalent, with its 4f electrons held in the core, so their levels are left out of the gap. Our DFT code has no PAW file of Eu, Gd or Yb with 4f in the core, so VASP calculated these cells. The undoped ones are our DFT code's. The blank's layer has as many cations as this one. What HSE06 adds to the blank is taken from a blank with eight. No cell was tested for whether bonds still join the silica to the hafnia.", "check_against_measurements": "At this dose the method failed its check. With La, Al and Y, mean shifts from the blank were 0.165 V off, where predicting no shift gives 0.166, though the three came out in the measured order. From the stack with no layer, which wasn't the check's zero, they were 0.05 V off. The measured values were interpolated or scaled from other doses, and the other elements and quantities are unchecked at this one. No measured shift was compared for Yb. No measured shift was compared for Zr.", "limits": "There is no silicon channel, gate metal or fixed charge, and the layer was put at the interface by hand. The potentials have no explicit long-range electrostatics. PET-MAD's energies favour large dipoles more than r²SCAN's do, so it probably exaggerates differences between layers. The slab's free faces can set its gap. The melt's height is fixed by an assumed volume for each oxide, which the added thickness mostly repeats.", "note": "This is one small glass. Its step scatters from glass to glass by 0.6 to 1.2 V, depending on the layer, so only the mean of many is a prediction. A state's shares are of its weight inside VASP's PAW spheres, and another division would give other shares.", "zero_of_the_shifts": "The blank only adds HfO₂ to HfO₂, which should shift nothing, yet its vacuum step lies 0.21 ± 0.05 V from that of the stack with no layer, for an unknown cause. So the zero of these shifts is unsure by about that much, and those from the blank were mostly more negative than the measured ones. This layer's mean shift is negative from the blank and positive from the stack with no layer, so the calculation doesn't show which way it moves a threshold.", "threshold_shift_of_all_cells_V": {"mean": -0.121, "standard_error": 0.069, "cells": 128, "mean_from_the_stack_with_no_layer": 0.092}, "r2SCAN": {"vacuum_step_hafnia_less_silica_eV": -1.249, "slab_gap_eV": 4.256, "highest_filled_state_shares": {"Si": 0.0, "O": 0.96, "Hf": 0.04, "Yb": 0.0, "Zr": 0.0}, "lowest_empty_state_shares": {"Si": 0.0, "O": 0.15, "Hf": 0.83, "Yb": 0.0, "Zr": 0.01}, "threshold_shift_V": -0.575, "largest_force_left_eV_per_angstrom": 0.386, "dopants": {"Yb": {"effective_coordination_number": 6.25, "oxygen_bond_angstrom": 2.256, "share_of_its_oxygens_on_Si": 0.15, "share_of_its_oxygens_on_Hf": 0.92}, "Zr": {"effective_coordination_number": 4.79, "oxygen_bond_angstrom": 2.063, "share_of_its_oxygens_on_Si": 0.36, "share_of_its_oxygens_on_Hf": 0.73}}, "Si_O_Si_bridges": 44, "oxygens_on_one_Si": 8, "O_O_bonds": 0}, "structure_from_the_learned_potentials": {"cell_angstrom": [10.5, 10.5, 28.0], "elements": "Si O Si O O O O O O Si O O Si O O O Si O O O Si O O O Si O O O O O Si O Si Si Si Si Si Si O O O O O Si Si O O O Si O O Si O Si Si O O Si O Si O O O O Si O O O O O Si O O Hf O O O O O O O O Hf Hf O Hf O O Hf O O O O O O O O O Hf Hf Hf Hf Hf Hf Hf O Hf O O O O O Hf Hf Hf Hf O O O Hf O O O Hf O O O Hf O O O O O Hf Hf O O O O Hf O Hf O O Yb O O Zr O Yb O O O O Zr", "tags": "00101001100001000111111100000101000011100011011011010110011001000110111021122122111211212121211222121211122111121121221122221122221212211212122111111111111", "positions_angstrom": [[4.132, 8.754, 6.053], [2.688, 8.373, 5.352], [10.178, 9.573, 12.49], [7.721, 10.191, 6.414], [8.738, 8.833, 12.103], [3.812, 10.216, 6.661], [1.936, 1.716, 6.172], [3.868, 3.184, 10.169], [6.094, 2.409, 11.143], [5.612, 3.394, 6.765], [0.353, 2.418, 8.262], [10.269, 0.332, 6.768], [8.254, 7.881, 8.589], [9.557, 2.692, 10.451], [8.756, 3.938, 8.024], [3.432, 5.638, 8.472], [9.342, 2.672, 8.855], [5.673, 9.065, 10.85], [2.056, 6.562, 12.608], [3.954, 0.655, 10.861], [4.474, 7.98, 11.216], [6.12, 4.892, 10.417], [7.164, 2.115, 13.919], [1.342, 6.491, 10.098], [0.407, 1.832, 6.723], [3.043, 1.366, 8.441], [9.001, 9.326, 8.572], [4.945, 4.82, 6.342], [0.233, 7.231, 5.673], [0.792, 8.693, 11.664], [9.237, 6.753, 6.111], [3.527, 7.841, 9.933], [8.638, 3.799, 6.397], [2.546, 6.866, 9.096], [3.883, 5.871, 6.916], [1.753, 7.31, 6.199], [0.947, 7.054, 11.577], [5.89, 2.433, 12.832], [1.618, 1.776, 10.617], [9.83, 2.774, 5.896], [2.514, 5.866, 6.021], [5.71, 3.415, 8.369], [0.554, 3.229, 12.472], [0.936, 3.387, 14.033], [7.04, 8.724, 6.195], [5.793, 0.51, 12.841], [4.474, 2.391, 13.725], [8.46, 1.379, 8.377], [5.477, 3.447, 9.995], [1.638, 2.0, 14.477], [4.424, 7.41, 6.941], [8.533, 7.309, 11.589], [5.634, 8.903, 5.391], [6.06, 5.467, 11.939], [0.241, 2.053, 11.402], [9.16, 6.843, 7.734], [8.917, 5.226, 5.684], [3.106, 1.748, 10.014], [8.027, 7.295, 10.061], [3.354, 1.25, 6.873], [6.888, 8.104, 7.717], [9.916, 6.498, 11.827], [7.098, 3.296, 6.1], [4.581, 2.198, 6.361], [8.854, 0.055, 7.527], [3.467, 6.06, 16.375], [5.193, 6.427, 14.451], [1.863, 7.658, 7.818], [7.368, 6.445, 12.446], [4.837, 6.541, 11.838], [4.89, 10.212, 11.774], [8.114, 7.74, 5.449], [9.048, 1.645, 22.594], [0.224, 8.325, 15.693], [7.282, 5.165, 19.057], [6.239, 1.642, 22.644], [9.049, 5.147, 22.592], [2.56, 5.232, 19.046], [1.309, 3.394, 20.833], [3.804, 8.643, 22.595], [4.897, 1.786, 18.491], [2.1, 8.071, 15.048], [3.418, 1.652, 15.203], [10.343, 10.392, 22.221], [8.379, 0.967, 16.106], [7.289, 6.824, 14.811], [3.799, 1.65, 22.59], [6.61, 10.174, 17.234], [7.676, 1.644, 21.122], [1.148, 3.711, 17.706], [3.84, 6.893, 20.636], [1.009, 6.904, 17.166], [9.055, 8.646, 22.595], [7.773, 1.724, 18.99], [3.612, 3.183, 16.368], [3.796, 5.147, 22.596], [6.238, 5.143, 22.646], [3.834, 3.401, 20.636], [6.426, 3.282, 18.536], [5.093, 6.894, 22.221], [6.453, 7.077, 18.554], [2.428, 5.145, 21.12], [10.107, 3.067, 18.752], [2.826, 6.936, 18.058], [3.193, 3.387, 18.345], [6.559, 3.394, 20.832], [10.346, 6.894, 22.217], [9.051, 3.834, 17.32], [7.695, 8.591, 18.931], [2.236, 1.685, 19.074], [10.03, 3.53, 14.847], [9.085, 3.393, 20.638], [8.171, 3.047, 15.472], [4.712, 10.369, 17.772], [7.676, 5.144, 21.121], [8.455, 10.473, 18.027], [9.088, 10.392, 20.637], [0.989, 5.145, 22.643], [6.654, 6.613, 16.693], [1.367, 10.45, 18.361], [0.989, 1.643, 22.648], [6.245, 8.646, 22.647], [6.562, 10.393, 20.829], [5.088, 3.394, 22.219], [4.733, 8.193, 18.189], [4.922, 4.584, 18.171], [6.564, 6.895, 20.835], [5.096, 10.392, 22.22], [1.312, 10.394, 20.833], [3.839, 10.391, 20.638], [2.211, 8.745, 18.956], [9.089, 6.896, 20.635], [5.899, 4.192, 12.892], [2.431, 8.645, 21.121], [2.425, 1.645, 21.122], [2.759, 0.226, 16.965], [6.478, 3.034, 16.599], [1.315, 6.896, 20.827], [4.847, 0.249, 15.682], [10.339, 3.393, 22.221], [10.331, 9.451, 14.088], [7.681, 8.644, 21.122], [0.996, 8.643, 22.644], [10.258, 9.509, 17.295], [0.182, 5.119, 16.287], [10.207, 0.638, 12.021], [1.689, 4.755, 14.594], [6.777, 0.154, 15.025], [9.402, 6.853, 15.355], [5.261, 4.792, 15.971], [7.236, 8.837, 14.658], [7.433, 4.813, 14.974], [3.915, 8.993, 12.418], [10.198, 1.174, 18.432], [3.09, 6.58, 14.343]]}, "structure_after_r2SCAN": {"cell_angstrom": [10.5, 10.5, 28.0], "elements": "Si O Si O O O O O O Si O O Si O O O Si O O O Si O O O Si O O O O O Si O Si Si Si Si Si Si O O O O O Si Si O O O Si O O Si O Si Si O O Si O Si O O O O Si O O O O O Si O O Hf O O O O O O O O Hf Hf O Hf O O Hf O O O O O O O O O Hf Hf Hf Hf Hf Hf Hf O Hf O O O O O Hf Hf Hf Hf O O O Hf O O O Hf O O O Hf O O O O O Hf Hf O O O O Hf O Hf O O Yb O O Zr O Yb O O O O Zr", "tags": "00101001100001000111111100000101000011100011011011010110011001000110111021122122111211212121211222121211122111121121221122221122221212211212122111111111111", "positions_angstrom": [[4.132, 8.754, 6.053], [2.688, 8.373, 5.352], [10.072, 9.7, 12.339], [7.721, 10.191, 6.414], [8.652, 8.887, 12.033], [3.812, 10.216, 6.661], [1.936, 1.716, 6.172], [3.809, 3.267, 10.118], [6.008, 2.548, 11.167], [5.612, 3.394, 6.765], [0.353, 2.418, 8.262], [10.269, 0.332, 6.768], [8.254, 7.881, 8.589], [9.504, 2.809, 10.424], [8.756, 3.938, 8.024], [3.432, 5.638, 8.472], [9.342, 2.672, 8.855], [5.612, 9.229, 10.823], [1.992, 6.934, 12.745], [3.883, 0.748, 10.886], [4.437, 8.119, 11.097], [6.075, 4.977, 10.392], [6.935, 2.411, 13.877], [1.423, 6.504, 10.193], [0.407, 1.832, 6.723], [3.043, 1.366, 8.441], [9.001, 9.326, 8.572], [4.945, 4.82, 6.342], [0.233, 7.231, 5.673], [0.678, 8.816, 11.497], [9.237, 6.753, 6.111], [3.494, 7.97, 9.824], [8.638, 3.799, 6.397], [2.546, 6.866, 9.096], [3.883, 5.871, 6.916], [1.753, 7.31, 6.199], [0.918, 7.191, 11.589], [5.692, 2.684, 12.804], [1.568, 1.846, 10.569], [9.83, 2.774, 5.896], [2.514, 5.866, 6.021], [5.71, 3.415, 8.369], [0.512, 3.336, 12.37], [0.726, 3.551, 13.952], [7.04, 8.724, 6.195], [5.707, 0.598, 12.887], [4.225, 2.505, 13.523], [8.46, 1.379, 8.377], [5.419, 3.539, 9.97], [1.366, 2.152, 14.478], [4.424, 7.41, 6.941], [8.512, 7.348, 11.555], [5.634, 8.903, 5.391], [5.974, 5.623, 11.887], [0.19, 2.154, 11.34], [9.16, 6.843, 7.734], [8.917, 5.226, 5.684], [3.056, 1.822, 9.994], [8.008, 7.279, 10.036], [3.354, 1.25, 6.873], [6.888, 8.104, 7.717], [9.91, 6.579, 11.837], [7.098, 3.296, 6.1], [4.581, 2.198, 6.361], [8.854, 0.055, 7.527], [3.371, 6.659, 16.053], [5.216, 6.969, 14.233], [1.863, 7.658, 7.818], [7.303, 6.551, 12.37], [4.773, 6.681, 11.68], [4.843, 10.344, 11.793], [8.114, 7.74, 5.449], [8.777, 2.14, 22.328], [0.104, 8.746, 15.617], [7.026, 5.634, 18.827], [5.968, 2.138, 22.378], [8.778, 5.643, 22.326], [2.35, 5.729, 18.784], [1.038, 3.889, 20.567], [3.533, 9.139, 22.329], [4.61, 2.297, 18.302], [2.07, 8.852, 15.121], [3.184, 1.962, 15.105], [10.072, 10.887, 21.955], [8.172, 1.387, 16.014], [7.267, 7.218, 14.708], [3.528, 2.145, 22.324], [6.356, 10.692, 17.153], [7.406, 2.14, 20.856], [0.983, 4.173, 17.438], [3.569, 7.388, 20.37], [0.863, 7.271, 16.891], [8.784, 9.141, 22.329], [7.471, 2.195, 18.773], [3.448, 3.599, 16.111], [3.525, 5.643, 22.33], [5.967, 5.638, 22.38], [3.563, 3.896, 20.37], [6.149, 3.759, 18.32], [4.822, 7.389, 21.955], [6.233, 7.529, 18.328], [2.157, 5.641, 20.854], [9.992, 3.555, 18.544], [2.657, 7.416, 17.792], [2.973, 3.865, 18.07], [6.288, 3.89, 20.566], [10.075, 7.39, 21.951], [8.894, 4.254, 17.12], [7.459, 9.051, 18.71], [1.916, 2.22, 18.849], [9.752, 3.747, 14.614], [8.814, 3.888, 20.372], [7.967, 3.428, 15.371], [4.465, 10.828, 17.668], [7.405, 5.64, 20.855], [8.221, 10.96, 17.891], [8.817, 10.888, 20.371], [0.719, 5.64, 22.377], [6.512, 7.03, 16.51], [1.108, 10.934, 18.173], [0.718, 2.138, 22.382], [5.974, 9.141, 22.381], [6.292, 10.889, 20.563], [4.818, 3.89, 21.953], [4.524, 8.648, 17.976], [4.675, 5.082, 17.885], [6.293, 7.391, 20.569], [4.825, 10.888, 21.954], [1.041, 10.89, 20.567], [3.568, 10.886, 20.372], [1.982, 9.208, 18.702], [8.818, 7.391, 20.369], [5.646, 4.418, 12.889], [2.16, 9.141, 20.855], [2.154, 2.14, 20.856], [2.548, 0.749, 16.862], [6.229, 3.486, 16.412], [1.044, 7.391, 20.561], [4.595, 0.545, 15.582], [10.068, 3.888, 21.955], [10.255, 9.688, 13.924], [7.41, 9.14, 20.856], [0.725, 9.138, 22.378], [10.048, 9.955, 17.144], [0.039, 5.48, 15.943], [10.082, 0.738, 11.843], [1.434, 4.899, 14.476], [6.572, 0.499, 14.973], [9.328, 7.233, 15.15], [5.06, 5.239, 15.685], [7.204, 9.224, 14.666], [7.276, 5.199, 14.822], [3.863, 9.058, 12.396], [9.944, 1.663, 18.247], [3.232, 7.592, 14.191]]}, "run_times": ["melt and quench of 2 cells with the learned potential PET-MAD, 64 runs (155 atoms): 2,494 to 3,785 s each on 4 vCPUs (AMD EPYC, Intel Xeon).", "r²SCAN relaxation in VASP, 128 runs (155 atoms): 905 to 5,719 s each on 16 vCPUs (AMD EPYC, Intel Xeon).", "HSE06 single point in VASP, 4 runs (155 atoms): 1,157 to 1,692 s each on 16 vCPUs (AMD EPYC, Intel Xeon)."]}